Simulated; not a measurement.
{"formula": "HoFeO3", "space_group": "Pnma", "property": "band gap", "method": {"name": "HSE06, without phonons or spin–orbit coupling", "program": "our DFT code", "known_error": "In our tests on 44 magnetic insulators of 3d metals, HSE06 missed the measured gap, mostly an edge of absorption, by 0.7 eV on average, and was usually too wide."}, "notes": ["Real 4f levels can lie within the gap, and absorb light below it.", "Excitations within a partly filled d shell can absorb light far below this gap.", "Coordinates of k are in the reciprocal axes of the conventional cell.", "The remaining notes are on the crystal's structure and ground state.", "Ho is calculated as trivalent, with its 4f electrons held in the core, so their moment and levels are left out. Its PAW file is pslibrary's, regenerated with an added f projector that was set by agreement with VASP.", "r²SCAN+U can choose the wrong magnetic order, or give one to a crystal that really has none."], "structure": {"cell": {"a": 5.587, "b": 7.601, "c": 5.25}, "sites": [["Ho", "4c", 0.0707, 0.25, 0.4795], ["Fe", "4a", 0, 0, 0], ["O", "4c", 0.4574, 0.25, 0.6166], ["O", "8d", 0.1948, 0.5597, 0.6917]], "relaxed_in": "r²SCAN+U (U = 2.5 eV on Fe)", "starting_structure": "a measured one from the Crystallography Open Database"}, "values": {"band_gap_eV": 3.65, "gap_type": "direct", "valence_top_at": "zone-boundary point k = (0, 0.5, 0.5)", "conduction_bottom_at": "zone-boundary point k = (0, 0.5, 0.5)", "least_direct_gap_eV": 3.65, "sizes_of_the_largest_moments_within_atomic_spheres_μB": {"Fe": 3.98}}, "measured": ["The measured optical gap is 2.07 eV, taking the gap as direct, at room temperature, from a Tauc plot of absorbance, on a polycrystal, taken here to be of the form with space group Pnma (Kotnana and Jammalamadaka, arXiv:1606.01698, 2016). The calculation holds the 4f electrons of Ho in the core, and so leaves out their levels, which may set a measured gap.", "A measured optical gap includes the effect of vibrations, which usually narrow it, by as much as 1 eV in the widest gaps. The exciton's binding lowers it too, and only some calculations include that. It can lie above a calculated one where the gap is indirect or forbidden, or where it is read from a Tauc plot, which depends on the kind of transition that is assumed.", "Measured: band gap 2.07 eV (orthorhombic GdFeO3-type perovskite, powder, 300 K, UV-Vis-NIR absorption).", "Measured: ordered moment 4.6 μB (for Fe, 43 K)."], "ground_state": {"method": "r²SCAN+U", "program": "our DFT code", "energy_above_hull_meV_per_atom": 0, "band_gap_eV": 2.69, "magnetic_order_without_4f_moments": "antiferromagnetic"}, "run_times": {"this_property": ["Our DFT code, HSE06 single point with band energies (20 atoms, 32 k-points, bands at 1 k-point, spin-polarised): 2.4 min on 16 vCPUs (AMD EPYC)."]}}